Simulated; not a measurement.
{"formula": "Nb5Ge2Sb", "space_group": "I4/mcm", "property": "orbital make-up of the electronic states", "method": {"name": "r²SCAN, with Löwdin's projections of the states", "program": "our DFT code", "known_error": "In our tests on 61 crystals, our DFT code and VASP agreed within 0.05 eV on a centre and 1 point on a share nine times in ten, but another choice of orbitals often changes a share by 10 to 60% of itself, and typically moves a centre by 0.1 eV, or by 0.3 for an early metal's d and 0.7 for a metal's p."}, "notes": ["Our DFT code projects the states on free atoms' orbitals, made orthogonal by Löwdin's method, and our own script averages over energy, so counts and shares are approximate.", "A shell's centre is the mean energy of the middle 80% of its filled states, over all its element's atoms, and its marks are the means around their 10% and 90% points. Its count includes its share of the bonds, so a formally empty shell has one too.", "Energies are from the Fermi level, and states are counted down to −17 eV. A shell may have gaps between its marks, so its centre is a mean and needn't be a level. Weight in a distant band can pull a mark far out, and the centre too.", "Densities of states are of both spins, and are converged to about 5%, except beside narrow peaks and in dips. Those at the Fermi level are averaged over about 0.1 eV, so beside a steep edge they take in its tail.", "The rest of the states lies in shells that aren't named, such as most elements' outer s, or in no orbital, as between the atoms. Most metals' empty p shells aren't projected on, so their neighbours' counts and shares take in part of that weight.", "These states are calculated without spin–orbit coupling, which would split Sb 5p."], "values": {"filled_shells": {"Nb 4d": {"electrons_per_atom": 4.4, "centre_eV": -2.63, "lower_mark_eV": -6.2, "upper_mark_eV": -0.8}, "Ge 4s": {"electrons_per_atom": 1.2, "centre_eV": -10.0, "lower_mark_eV": -11.4, "upper_mark_eV": -6.6}, "Ge 4p": {"electrons_per_atom": 2.8, "centre_eV": -4.1, "lower_mark_eV": -6.6, "upper_mark_eV": -2.1}, "Sb 5s": {"electrons_per_atom": 1.3, "centre_eV": -11.1, "lower_mark_eV": -11.7, "upper_mark_eV": -9.0}, "Sb 5p": {"electrons_per_atom": 3.3, "centre_eV": -4.62, "lower_mark_eV": -6.0, "upper_mark_eV": -2.9}}, "states_at_the_fermi_level_per_eV_per_atom": 0.52, "mean_states_per_eV_per_atom_in_ranges_from_the_fermi_level": {"−1.5 to 0 eV": 0.46, "−0.3 to 0 eV": 0.48, "0 to 0.3 eV": 0.59, "0 to 1.5 eV": 0.9}, "shares_at_the_fermi_level_percent": {"Nb 4d": 89, "Ge 4p": 5, "Sb 5p": 2, "the rest": 3}, "states_at_the_fermi_level_per_eV_per_atom_of_its_element": {"Nb 4d": 0.74, "Ge 4s": 0.005, "Ge 4p": 0.1, "Sb 5s": 0.01, "Sb 5p": 0.068}}, "structure": {"cell": {"a": 6.812, "c": 12.137}, "sites": [["Nb", "4c", 0, 0, 0], ["Nb", "16l", 0.1588, 0.6588, 0.1472], ["Ge", "8h", 0.3628, 0.8628, 0], ["Sb", "4a", 0, 0, 0.25]], "relaxed_in": "r²SCAN", "starting_structure": "a calculated one from the Alexandria database"}, "ground_state": {"method": "r²SCAN", "program": "our DFT code", "energy_above_hull_meV_per_atom": 28, "magnetic_order": "none"}, "notes_on_the_results": {"notes": ["Within 1.5 eV of the Fermi level the density of states, per eV and atom and averaged over about 0.1 eV, is highest (1.27) at the upper end of that range. Within 1.5 eV of the Fermi level it is lowest (0.19) at −0.65 eV."]}, "run_times": {"this_property": ["Our DFT code, r²SCAN single point with density of states (16 atoms, 6×6×6 k-mesh, 11×11×11 k-mesh for the density of states): 51 s on 16 vCPUs (Intel Xeon)."]}}